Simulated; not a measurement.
{"formula": "BaSr3Ti4O12", "space_group": "I4mm", "property": "a calculation that gave no result", "of": {"calculation": "a search for hops in a learned potential", "settings": {"ion": "O", "by": "interstitial"}}, "method": {"name": "a search for hops in a learned potential, for the crystal as relaxed in r²SCAN", "program": "UPET 0.3.1, and the DFT code"}, "notes": ["The remaining notes are on the crystal's structure and ground state.", "The gap in r²SCAN is typically 20 to 30% too narrow, by our tests."], "structure": {"cell": {"a": 7.844, "c": 7.927}, "sites": [["Ba", "2a", 0, 0, 0.0004], ["Sr", "2a", 0, 0, 0.4955], ["Sr", "4b", 0, 0.5, 0.4962], ["Ti", "8c", 0.2497, 0.2497, 0.744], ["O", "8c", 0.2472, 0.2472, 0.5089], ["O", "8d", 0.2512, 0, 0.2589], ["O", "8d", 0.2527, 0, 0.7565]], "relaxed_in": "r²SCAN", "starting_structure": "an ordered model of a disordered alloy, made by putting other elements into a structure from the Materials Project or the Crystallography Open Database and relaxing it with the learned potential PET-OMat"}, "ground_state": {"method": "r²SCAN", "program": "dft", "energy_above_hull_meV_per_atom": 5, "magnetic_order": "none"}, "notes_on_the_results": {"notes": ["No barrier is given for interstitial O, since the search in the learned potential failed to reach the saddle of a hop that may decide the barrier, and a second search, in PET-OMat, gave no sound path either. So DFT had no sound path to calculate. The search ran in the learned potential PET-MAD, in a supercell of 80 atoms that repeats every 11.1 Å, with the crystal's lattice held. The interstitial and its saddles were then relaxed again in a cell of 320 atoms (15.7 Å), whose energies are given. The potential has no notion of charge. The interstitial can rest in several forms. Form A is at (0.13, 0.25, 0.56), with 1 Ti at 1.91 Å and 1 O at 1.45 Å. Form B, which is 0.05 eV higher, is at (0.05, 0.25, 0.37), with 1 Ti at 1.92 Å and 1 O at 1.45 Å. Form C, which is 0.06 eV higher, is at (0.13, 0.44, 0.75), with 1 Ti at 1.91 Å and 1 O at 1.45 Å. Form D, which is 0.06 eV higher, is at (0.25, 0.36, 0.95), with 1 Ti at 1.94 Å and 1 O at 1.45 Å. Energies are counted from the interstitial's lowest form. The interstitial's lowest hops are one from form A to form D, in which 2 atoms move together, by 1.00 and 0.99 Å, with its saddle at 0.21 eV; one from form A to form B, in which 2 atoms move together, by 2.68 and 0.96 Å, at 0.22 eV; one from form D to form D, in which 2 atoms move together, by 0.99 and 0.99 Å, at 0.22 eV; one from form A to form A, in which 2 atoms move together, by 1.00 and 1.00 Å, at 0.23 eV; one from form B to form C, in which 2 atoms move together, by 1.05 and 0.96 Å, at 0.37 eV. Of 40 candidate hops, 14 were followed to a saddle. As the potential relaxes them, without DFT, the hops that it followed to a saddle cross the crystal along ⟨111⟩ at 0.58 eV, which is at best an upper limit. That figure doesn't count as a value. Halfway along, and roughly relaxed by the potential in the smaller cell, 2 hops whose saddles weren't reached lie at 0.12 eV and 0.15 eV. The search broke down there, so that is no result. One of their bands had its highest image at 21.09 eV when given up, which is no result either. The search was then repeated with PET-OMat as the potential. As the potential relaxes them, without DFT, the hops that it followed to a saddle cross the crystal in the ab plane at 0.38 eV, which fails a check and may be far off. That figure doesn't count as a value. As the potential relaxes it, a form of the interstitial has equivalent places 0.7 Å apart, which the search counts as one. No saddle was sought for the step between them, so if the path needs that step, the barrier may be higher. Halfway along, and roughly relaxed by the potential in the smaller cell, 3 hops whose saddles weren't reached lie at 0.10 eV, 0.15 eV and 0.16 eV. The search broke down there, so that is no result. Their bands had their highest images at 22.30 eV, 24.17 eV and 22.00 eV when given up, which is no result either. Every barrier, place, length and energy here, but the perfect crystal's, comes from structures that the learned potential relaxed and DFT didn't. Fixed settings of the search for hops, unless a run says otherwise: BFGS relaxes the defect's forms to 0.015 eV/Å or for 150 steps, whichever comes first. A band starts with 5 to 9 images between its ends, and has springs of 1 eV/Å² and the improved tangent. FIRE moves it to 0.3 eV/Å or for 25 steps, and then, with its top image climbing and looser limits for the others, to 0.04 eV/Å or for 80 steps. A band that passes a resting place is split there. A top image that hasn't settled is then moved on its own, by BFGS. A hop is given up if its ends relax to other places, if over 0.12 eV/Å is left on its top image, or if an atom jumps over 2.2 Å between images. In a larger cell BFGS relaxes each form and saddle to 0.01 eV/Å or for 110 steps, with a saddle kept from moving along its band. Any band still running 120 minutes into the search is stopped, and so is any relaxation at 180 minutes. Within one search, any second potential only recalculates the energies, with no atom moved, and its figures aren't given here."]}, "run_times": {"this_calculation": ["The learned potential PET-MAD, relaxations and nudged elastic bands for an interstitial's hops (81 atoms, at least 14 paths, minima and saddles relaxed again with 321 atoms): 2.1 h on 16 vCPUs (Intel Xeon).", "The learned potential PET-OMat, relaxations and nudged elastic bands for an interstitial's hops (81 atoms, at least 10 paths, minima and saddles relaxed again with 321 atoms): 79 min on 16 vCPUs (AMD EPYC).", "Together these used 55 vCPU-hours."]}}